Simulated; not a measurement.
{"title": "On MgF₂(110), one Mg atom takes 2 Me₂amd in exchange for the surface's halide", "sort": "ligand exchange", "process": "A model of a step in thermal atomic layer etching. Materials and reagents are varied systematically, so this pair needn't be a known or workable etch.", "surface": "MgF₂(110). The reacting atom is one of the top Mg atoms, chosen for its low coordination. It starts with 5 F as neighbours, of which no F is terminal.", "notation": "Each energy is that of its equation's right side less the left, so it's negative where energy is released. What isn't in square brackets is a gas. Me₂amd is N,N'-dimethylacetamidinate.", "series": [{"series": "On fluorides and fluorinated surfaces, a metal atom takes 2 Me₂amd in exchange for the surface's halide", "what_changes": "the surface", "here": "MgF₂(110)"}, {"series": "On the (110) face of a rutile difluoride, a metal atom takes 2 Me₂amd in exchange for the surface's halide", "what_changes": "the compound", "here": "MgF₂"}, {"series": "On MgF₂(110), one Mg atom takes 2 of an anionic ligand in exchange for the surface's halide", "what_changes": "the ligand", "here": "Me₂amd"}, {"series": "On MgF₂(110), one Mg atom takes one Me₂amd after another", "what_changes": "their number", "here": 2}, {"series": "On fluorides and fluorinated surfaces, a metal atom takes as many Me₂amd as its valence", "what_changes": "the surface", "here": "MgF₂(110)"}], "method": {"slab": "The slab was cut from the crystal, at r²SCAN+rVV10's lattice, as a stoichiometric and nonpolar one whose ending the learned potential PET-MAD chose. Both its sides were relaxed in r²SCAN+rVV10 before its lowest atoms were held. For this record DFT relaxed all but the 40 held atoms of the slab's 144 (Mg₄₈F₉₆), in a periodic cell of 13.02 by 13.78 Å at 62° (1.58 nm²) that is 30 Å high.", "dft": "Plane-wave PAW DFT in our DFT code, with a cutoff of 570 eV (around which the plane waves fade out), the Γ point alone, Gaussian smearing of 0.02 eV and a dipole correction. Each gas is one molecule in a box, at the same cutoff. Structures were converged on r²SCAN+rVV10's own forces, to 0.03 eV/Å unless a doubt says otherwise, by our optimiser, in which a learned potential only chooses the next point. Each energy is then a single point with a search for lower electronic states, magnetic ones included. The values in HSE06-D3(BJ), rev-vdW-DF2, RPBE and ωB97M-V are such single points on r²SCAN+rVV10's structures, and not those methods' own minima or saddles. RPBE has no dispersion term, so can put a state that dispersion binds, as it does a large adsorbed molecule, far too high.", "search": "Each changed surface was searched with the potential PET-MAD-S 1.6, learned from r²SCAN without spin, with D3(BJ) added, in 144 to 528 relaxations from random starts, short hot dynamics, ligands placed anew and hops of anions. Only forms in which every ligand is whole and bonded to the reacting atom, and no other metal atom has moved by over 1.6 Å, were counted. Those counts include a deeper search, from new starts and with more moves of anions, for the surface with 2 Me₂amd on its Mg atom and 2 F fewer and the surface without its Mg atom and 2 F. The vacancy was also searched without the limit on moves. Molecules' shapes and spins were searched with the learned potential OrbMol-v2. DFT relaxed the lowest one or few of each, and its own lowest is given. A lower form may exist.", "crystal": "The bulk crystal is MgF₂ in the space group P4_2/mnm, relaxed in r²SCAN+rVV10, with a 5×5×7 mesh of k-points."}, "known_errors": ["This sort missed our check against the temperatures at which chlorosilanes and TiCl₄ begin to etch fluoride powders, which tests only an order. Over 17 cases, the energy of an atom's whole removal from one flat face in r²SCAN+rVV10 put 28 of 38 like pairs (74%) in the measured order, where the mark was 75% and chance gives 50%. Those cases rest on seven slabs, and no other ligand or sort of surface was tested.", "A search with twice the effort and another seed led DFT to a form of one of the changed surfaces over 0.1 eV lower in 11 of 46 repeated cases (by up to 1.33 eV). Those repeats were made without any deeper search. On halides, slabs with 1.5 to 2.1 times the atoms changed 12 cases' energies by 0.076 eV on average (2.1% of their mean size), and by at most 0.22. VASP, on the same structures and where it found the same total moments, changed 26 cases' energies by 0.035 eV on average (1.3% of their mean size), and by at most 0.18. A finer k-mesh changed 24 cases' energies by 0.007 eV on average (0.2% of their mean size), and by at most 0.08.", "With two or more ligands on the atom, one search alone can miss a far lower form. ", "Molecules and crystals passed our check of the changes between like cases, against measured or tabulated enthalpies, which include the vibrations that these energies lack. r²SCAN+rVV10's mean errors, with their shares of the enthalpies' mean size, were 0.17 eV (5%) for 19 sublimations of halides, 0.10 eV (9%) for 13 gaseous dimers and adducts, 0.31 eV (33%) for 9 gas reactions that each exchange two to four F for Cl (half of it from InF₃ alone) and 0.33 eV (35%) for 4 reactions that form gaseous acetylacetonates. In the first two groups its values mostly lie above the enthalpies. On r²SCAN+rVV10's structures the four shares were 4, 8, 50 and 52% in HSE06-D3(BJ); 11, 10, 39 and 46% in rev-vdW-DF2; 43, 42, 41 and 53% in RPBE; 4, 5, 35 and 24% in ωB97M-V.", "Energies are electronic ones, extrapolated to no smearing, with no zero-point, thermal or entropy terms and no spin–orbit coupling. They hold for this slab and coverage, and the slab's size wasn't varied for this case.", "These are differences between minima. No barrier was calculated, nor any decomposition of the ligands, and each gas is the one written molecule, though some would condense or form larger ones."], "doubts": ["Some of these results are doubtful; see the notes after them."], "values": [{"quantity": "energy to take up the last ligand from its acid", "definition": "[the surface with 1 Me₂amd on its Mg atom and 1 F fewer] + H(Me₂amd) → [the surface with 2 Me₂amd on its Mg atom and 2 F fewer] + HF", "eV": {"r²SCAN+rVV10": 1.82, "HSE06-D3(BJ)": 1.81, "rev-vdW-DF2": 1.85, "RPBE": 2.98, "ωB97M-V": 1.72}, "agreement": "The 4 methods with dispersion agree on the sign, and span 0.13 eV, or 7% of r²SCAN+rVV10's value. RPBE, without dispersion, has the same sign as r²SCAN+rVV10."}, {"quantity": "energy for the atom to leave with its ligands", "definition": "[the surface with 2 Me₂amd on its Mg atom and 2 F fewer] → [the surface without its Mg atom and 2 F] + Mg(Me₂amd)₂", "eV": {"r²SCAN+rVV10": 4.14, "HSE06-D3(BJ)": 3.92, "rev-vdW-DF2": 3.38, "RPBE": 0.54, "ωB97M-V": 4.12}, "agreement": "The 4 methods with dispersion agree on the sign, and span 0.76 eV, or 18% of r²SCAN+rVV10's value. RPBE, without dispersion, has the same sign as r²SCAN+rVV10."}, {"quantity": "energy for the atom to leave as its plain halide", "definition": "[the starting surface] → [the surface without its Mg atom and 2 F] + MgF₂", "eV": {"r²SCAN+rVV10": 6.21, "HSE06-D3(BJ)": 5.95, "rev-vdW-DF2": 5.42, "RPBE": 4.37, "ωB97M-V": 5.95}, "agreement": "The 4 methods with dispersion agree on the sign, and span 0.79 eV, or 13% of r²SCAN+rVV10's value. RPBE, without dispersion, has the same sign as r²SCAN+rVV10."}, {"quantity": "energy of the whole removal from this site", "definition": "[the starting surface] + 2 H(Me₂amd) → [the surface without its Mg atom and 2 F] + Mg(Me₂amd)₂ + 2 HF", "eV": {"r²SCAN+rVV10": 6.37, "HSE06-D3(BJ)": 6.03, "rev-vdW-DF2": 5.71, "RPBE": 4.81, "ωB97M-V": 6.18}, "agreement": "The 4 methods with dispersion agree on the sign, and span 0.66 eV, or 10% of r²SCAN+rVV10's value. RPBE, without dispersion, has the same sign as r²SCAN+rVV10."}, {"quantity": "energy of the vacancy's healing", "definition": "[the surface without its Mg atom and 2 F] → [the surface without its Mg atom and 2 F, with its other metal atoms free to change sites]", "eV": {"HSE06-D3(BJ)": -0.99, "rev-vdW-DF2": -1.0, "RPBE": -0.99, "ωB97M-V": -1.03}}, {"quantity": "energy of the whole removal from the bulk crystal", "definition": "[one Mg atom's share of the bulk crystal] + 2 H(Me₂amd) → Mg(Me₂amd)₂ + 2 HF", "eV": {"r²SCAN+rVV10": 4.53, "HSE06-D3(BJ)": 4.31, "rev-vdW-DF2": 4.1, "RPBE": 3.48, "ωB97M-V": 4.41}, "agreement": "The 4 methods with dispersion agree on the sign, and span 0.43 eV, or 9% of r²SCAN+rVV10's value. RPBE, without dispersion, has the same sign as r²SCAN+rVV10."}], "notes": ["In the search for the surface with 2 Me₂amd on its Mg atom and 2 F fewer, the learned potential met a form 1.36 eV below its own lowest, in which a ligand was no longer bonded to the reacting atom, and which DFT didn't calculate. That form was passed over, so the state may be metastable.", "The energies of leaving and removal are to the vacancy at the atom's own site. Adding the energy of healing gives them once its neighbours have moved."], "states": {"about": "All of these are r²SCAN+rVV10's, unless a key names another method. An atom's number is its place in the cell, and a bonded neighbour is any atom within about 1.3 times the sum of the covalent radii. A slab's gap and edges are those of the whole thin slab at its k-points, surface states and underside included, so they aren't the material's own. Where a molecule has no bound empty level, its LUMO is a state of its box. The dipole is the whole cell's, and is positive where its positive end is on top. Numbers differ from state to state. Positions are those of the reacting atom, its ligands and their bonded neighbours, or of the atoms around a vacancy, with the vacuum along +z.", "each": [{"state": "the starting surface", "formula": "Mg₄₈F₉₆", "bonded_neighbours_Å": {"Mg47": "F111 1.91, F96 1.96, F128 1.96, F121 1.96, F118 1.96"}, "bonds_that_tie_it_to_the_surface_Å": {"Mg47": [1.91, 1.96, 1.96, 1.96, 1.96]}, "bader_charges_e": {"Mg47": 1.8}, "gap_eV": {"r²SCAN+rVV10": 6.8, "HSE06-D3(BJ)": 8.13}, "band_edges_from_the_vacuum_eV": {"r²SCAN+rVV10": {"highest_filled": -9.19, "lowest_empty": -2.39}, "HSE06-D3(BJ)": {"highest_filled": -10.33, "lowest_empty": -2.2}}, "dipole_e_Å": 0.01, "positions_Å": "Mg47 3.25 3.04 13.72; F96 2.03 4.55 13.90; F111 3.25 3.04 11.81; F118 4.48 1.52 13.90; F121 4.49 4.55 13.90; F128 2.03 1.52 13.91"}, {"state": "the surface with 1 Me₂amd on its Mg atom and 1 F fewer", "formula": "Mg₄₈C₄H₉N₂F₉₅", "other_starts_relaxed_by_dft_lie_higher_by_eV": [0.01, 0.01, 0.69], "bonded_neighbours_Å": {"Mg47": "F111 2.00, F118 2.01, F128 2.02, F96 2.02, F121 2.03, N148 2.07"}, "bonds_that_tie_it_to_the_surface_Å": {"Mg47": [2.0, 2.01, 2.02, 2.02, 2.03]}, "ligands'_bonds_to_metal_atoms_Å": ["Me₂amd: N144–Mg34 2.23, N144–Mg36 2.23, N148–Mg47 2.07"], "rise_from_its_starting_place_Å": 0.12, "bader_charges_e": {"Mg47": 1.78, "N144": -1.35, "N148": -1.37, "sum over the ligands": -0.82}, "gap_eV": {"r²SCAN+rVV10": 3.93, "HSE06-D3(BJ)": 4.72}, "dipole_e_Å": 0.59}, {"state": "the surface with 2 Me₂amd on its Mg atom and 2 F fewer", "formula": "Mg₄₈C₈H₁₈N₄F₉₄", "other_starts_relaxed_by_dft_lie_higher_by_eV": [0.01], "bonded_neighbours_Å": {"Mg47": "F96 1.99, F118 2.00, F128 2.22, F121 2.22, F111 2.33, N147 2.20, N158 2.20"}, "bonds_that_tie_it_to_the_surface_Å": {"Mg47": [1.99, 2.0, 2.22, 2.22, 2.33]}, "ligands'_bonds_to_metal_atoms_Å": ["Me₂amd: N143–Mg34 2.23, N143–Mg36 2.27, N147–Mg47 2.20", "Me₂amd: N158–Mg47 2.20, N162–Mg20 2.27, N162–Mg22 2.23"], "rise_from_its_starting_place_Å": 0.5, "bader_charges_e": {"Mg47": 1.78, "N143": -1.36, "N147": -1.33, "N158": -1.33, "N162": -1.36, "sum over the ligands": -1.68}, "gap_eV": {"r²SCAN+rVV10": 3.79, "HSE06-D3(BJ)": 4.55}, "band_edges_from_the_vacuum_eV": {"r²SCAN+rVV10": {"highest_filled": -5.09, "lowest_empty": -1.29}, "HSE06-D3(BJ)": {"highest_filled": -5.64, "lowest_empty": -1.09}}, "dipole_e_Å": 1.06, "positions_Å": "Mg20 0.01 1.48 13.85; Mg22 0.07 4.54 13.96; Mg34 6.44 1.53 13.96; Mg36 6.50 4.59 13.86; Mg47 3.25 3.04 14.22; F96 2.05 4.60 13.95; F111 3.25 3.04 11.90; F118 4.46 1.47 13.95; F121 4.58 4.65 13.49; F128 1.93 1.42 13.49; N143 6.50 3.10 15.56; C144 7.73 2.77 16.29; C145 5.59 3.79 16.31; C146 6.05 4.49 17.57; N147 4.35 3.89 15.93; C148 3.48 4.77 16.70; H149 8.47 3.59 16.28; H150 7.54 2.53 17.34; H151 8.19 1.88 15.88; H152 7.12 4.65 17.59; H153 5.57 5.46 17.65; H154 5.78 3.91 18.46; H155 3.44 4.53 17.77; H156 3.80 5.83 16.63; H157 2.46 4.70 16.32; N158 2.16 2.18 15.93; C159 3.03 1.30 16.70; C160 0.92 2.28 16.31; C161 0.45 1.58 17.57; N162 0.01 2.98 15.55; C163 -1.22 3.30 16.29; H164 3.08 1.55 17.77; H165 2.71 0.25 16.64; H166 4.05 1.37 16.32; H167 -0.62 1.41 17.58; H168 0.94 0.62 17.66; H169 0.71 2.17 18.46; H170 -1.97 2.49 16.27; H171 -1.68 4.20 15.88; H172 -1.03 3.53 17.34"}, {"state": "H(Me₂amd)", "formula": "C₄H₁₀N₂", "other_starts_relaxed_by_dft_lie_higher_by_eV": [0.05], "bonded_neighbours_Å": {"H1": "N2 1.00"}, "bader_charges_e": {"H1": 0.39, "N6": -1.24}}, {"state": "HF", "formula": "HF", "bonded_neighbours_Å": {"H1": "F2 0.92"}, "bader_charges_e": {"H1": 0.72, "F2": -0.72}}, {"state": "the surface without its Mg atom and 2 F", "formula": "Mg₄₇F₉₄", "other_starts_relaxed_by_dft_lie_higher_by_eV": [0.09, 0.3], "bonded_neighbours_Å": {"F109": "Mg31 1.88, Mg29 1.89", "F94": "Mg47 1.87, Mg22 1.88", "F116": "Mg46 1.85, Mg34 1.88", "F125": "Mg20 1.86, Mg46 1.88", "Mg47": "F94 1.87, F131 1.89, F112 1.94, F97 2.03, F121 2.07", "Mg36": "F130 1.87, F131 1.88, F117 1.92, F119 2.04, F118 2.06", "Mg22": "F94 1.88, F127 1.89, F96 1.94, F126 1.98, F95 2.09", "Mg20": "F125 1.86, F133 1.90, F124 1.94, F126 1.99, F93 2.02"}, "gap_eV": {"r²SCAN+rVV10": 6.23, "HSE06-D3(BJ)": 7.53}, "dipole_e_Å": 0.28, "positions_Å": "Mg20 -0.02 1.34 13.72; Mg22 0.05 4.73 13.71; Mg36 6.48 4.38 13.76; Mg47 3.29 5.99 13.79; F94 1.91 4.73 13.98; F109 3.29 3.06 11.81; F116 4.62 1.34 13.96; F125 1.82 1.34 13.99"}, {"state": "Mg(Me₂amd)₂", "formula": "MgC₈H₁₈N₄", "bonded_neighbours_Å": {"Mg1": "N17 2.05, N2 2.05, N21 2.05, N6 2.05, C19 2.43, C4 2.43"}, "bader_charges_e": {"Mg1": 1.72, "N2": -1.39, "N6": -1.39, "N17": -1.39, "N21": -1.39}, "homo_lumo_gap_eV": {"r²SCAN+rVV10": 4.22, "HSE06-D3(BJ)": 4.47}, "positions_Å": "Mg1 10.06 9.39 10.57; N2 10.17 9.03 12.58; C3 10.94 8.70 13.75; C4 8.86 9.24 12.68; C5 8.14 9.14 13.99; N6 8.25 9.54 11.53; C7 6.84 9.80 11.47; H8 10.90 9.47 14.53; H9 10.62 7.76 14.23; H10 11.98 8.57 13.47; H11 8.31 8.16 14.44; H12 7.07 9.31 13.90; H13 8.55 9.87 14.70; H14 6.57 10.03 10.44; H15 6.23 8.94 11.77; H16 6.53 10.66 12.08; N17 10.71 8.41 8.89; C18 10.81 7.21 8.10; C19 11.26 9.55 8.46; C20 11.99 9.62 7.15; N21 11.10 10.59 9.27; C22 11.62 11.89 8.94; H23 10.29 6.41 8.62; H24 10.36 7.31 7.11; H25 11.85 6.88 7.96; H26 12.78 8.86 7.12; H27 12.43 10.59 6.97; H28 11.31 9.38 6.33; H29 11.21 12.30 8.01; H30 11.37 12.59 9.74; H31 12.72 11.90 8.84"}, {"state": "MgF₂", "formula": "MgF₂", "bonded_neighbours_Å": {"Mg1": "F3 1.74, F2 1.74"}, "bader_charges_e": {"Mg1": 1.78, "F3": -0.89}}, {"state": "the surface without its Mg atom and 2 F, with its other metal atoms free to change sites", "formula": "Mg₄₇F₉₄", "bonded_neighbours_Å": {"Mg22": "F95 1.91, F110 1.92, F120 1.97, F117 1.98, F127 1.99", "F110": "Mg22 1.92, Mg29 1.98, Mg31 1.99", "F117": "Mg46 1.95, Mg22 1.98, Mg34 2.05", "F95": "Mg22 1.91, Mg47 1.91", "F127": "Mg46 1.99, Mg22 1.99, Mg20 2.01", "F120": "Mg22 1.97, Mg47 1.97, Mg36 1.98", "Mg20": "F94 1.87, F133 1.90, F126 1.96, F93 2.01, F127 2.01", "Mg24": "F97 1.87, F128 1.90, F100 1.96, F99 2.01, F98 2.01"}, "gap_eV": {"r²SCAN+rVV10": 6.66, "HSE06-D3(BJ)": 7.96}, "dipole_e_Å": 0.46}]}, "notes_on_the_results": {"doubts": ["In the surface with 2 Me₂amd on its Mg atom and 2 F fewer the ligands come within 2.8 Å of their periodic images, so its energy is that of a crowded layer."]}, "run_times": ["r²SCAN+rVV10 relaxation in our DFT code, with the learned potential PET-MAD choosing the steps, 11 runs (141 to 172 atoms): 34 to 250 s each on 16 vCPUs (AMD EPYC, Intel Xeon).", "r²SCAN+rVV10 single point in our DFT code, with a search for lower electronic states, 11 runs (141 to 172 atoms): 56 to 345 s each on 16 vCPUs (AMD EPYC, AMD EPYC 9755, Intel Xeon, Intel Xeon 6975P-C).", "search for low forms with the learned potential PET-MAD and D3(BJ), 7 runs (141 to 172 atoms): 1,709 to 4,456 s each on 16 vCPUs (AMD EPYC, Intel Xeon).", "search for low forms with the learned potential PET-MAD and D3(BJ) (144 atoms): 3,133 s on 32 vCPUs (AMD EPYC).", "rev-vdW-DF2 single point in our DFT code, with a search for lower electronic states, 5 runs (141 to 172 atoms): 37 to 73 s each on 16 vCPUs (AMD EPYC).", "RPBE single point in our DFT code, with a search for lower electronic states, 5 runs (141 to 172 atoms): 31 to 84 s each on 16 vCPUs (AMD EPYC, Intel Xeon).", "HSE06-D3(BJ) single point in our DFT code, with a search for lower electronic states, 2 runs (144 to 172 atoms): 17 to 19 s each on one H100.", "ωB97M-V single point in our DFT code, with a search for lower electronic states, 3 runs (141 to 144 atoms): 32 to 34 s each on one H200.", "HSE06-D3(BJ) single point in our DFT code, with a search for lower electronic states (158 atoms): 730 s on 16 vCPUs (Intel Xeon).", "ωB97M-V single point in our DFT code, with a search for lower electronic states (158 atoms): 1,713 s on 16 vCPUs (Intel Xeon).", "ωB97M-V single point in our DFT code, with a search for lower electronic states (172 atoms): 43 s on one H100.", "search for a molecule's low forms with the learned potential OrbMol-v2, 4 runs (2 to 31 atoms): 16 to 198 s each on 8 vCPUs (AMD EPYC).", "r²SCAN+rVV10 relaxation of a molecule in our DFT code, with the learned potential OrbMol-v2 choosing the steps, 5 runs (2 to 31 atoms): 12 to 68 s each on 16 vCPUs (AMD EPYC, Intel Xeon).", "r²SCAN+rVV10 single point of a molecule in our DFT code, with a search for lower electronic states, 4 runs (2 to 16 atoms): 31 to 47 s each on 8 vCPUs (AMD EPYC).", "rev-vdW-DF2 single point of a molecule in our DFT code, with a search for lower electronic states, 3 runs (2 to 16 atoms): 17 to 47 s each on 8 vCPUs (AMD EPYC).", "RPBE single point of a molecule in our DFT code, with a search for lower electronic states, 3 runs (2 to 16 atoms): 9 to 29 s each on 8 vCPUs (AMD EPYC).", "HSE06-D3(BJ) single point of a molecule in our DFT code, with a search for lower electronic states, 2 runs (16 to 31 atoms): 27 to 121 s each on 16 vCPUs (AMD EPYC, Intel Xeon).", "ωB97M-V single point of a molecule in our DFT code, with a search for lower electronic states, 2 runs (16 to 31 atoms): 129 to 244 s each on 16 vCPUs (AMD EPYC).", "HSE06-D3(BJ) single point of a molecule in our DFT code, with a search for lower electronic states, 2 runs (2 to 3 atoms): 19 to 21 s each on 8 vCPUs (AMD EPYC).", "ωB97M-V single point of a molecule in our DFT code, with a search for lower electronic states, 2 runs (2 to 3 atoms): 62 to 66 s each on 8 vCPUs (AMD EPYC).", "HSE06-D3(BJ) single point in our DFT code, with a search for lower electronic states, 2 runs (141 atoms): 14 to 17 s each on one H200.", "r²SCAN+rVV10 single point of a molecule in our DFT code, with a search for lower electronic states (31 atoms): 122 s on 16 vCPUs (Intel Xeon).", "rev-vdW-DF2 single point of a molecule in our DFT code, with a search for lower electronic states (31 atoms): 117 s on 16 vCPUs (Intel Xeon 6975P-C).", "RPBE single point of a molecule in our DFT code, with a search for lower electronic states (31 atoms): 44 s on 16 vCPUs (Intel Xeon).", "r²SCAN+rVV10 single point of the bulk crystal in our DFT code, with a search for lower electronic states (6 atoms): 4 s on 16 vCPUs (AMD EPYC).", "rev-vdW-DF2 single point of the bulk crystal in our DFT code, with a search for lower electronic states (6 atoms): 4 s on 16 vCPUs (AMD EPYC).", "RPBE single point of the bulk crystal in our DFT code, with a search for lower electronic states (6 atoms): 3 s on 16 vCPUs (AMD EPYC).", "HSE06-D3(BJ) single point of the bulk crystal in our DFT code, with a search for lower electronic states (6 atoms): 53 s on 16 vCPUs (AMD EPYC).", "ωB97M-V single point of the bulk crystal in our DFT code, with a search for lower electronic states (6 atoms): 18 s on one H200."]}